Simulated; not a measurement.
{"formula": "CaHI", "space_group": "P4/nmm", "property": "effective masses", "method": {"name": "r²SCAN+rVV10 without spin–orbit coupling or phonons, as the bare bands' conductivity masses, averaged over each edge's carriers at 300 K", "program": "The DFT code and BoltzTraP2 26.3.1", "known_error": "In our tests against HSE06 with spin–orbit coupling, r²SCAN's mean masses were 8% off for the electrons of 12 semiconductors and 13% off for the holes of nine, which were mostly too light."}, "notes": ["A carrier's mass is the harmonic mean over directions.", "The distance to the next band is the least at one k-point, among the states within 0.1 eV of the edge.", "Spin–orbit coupling on its heavy atoms can change the masses markedly.", "The remaining notes are on the crystal's structure and ground state.", "The gap in r²SCAN+rVV10 is typically 20 to 30% too narrow, by our tests.", "With spin–orbit coupling a gap in r²SCAN+rVV10 is usually too narrow, so it needn't be nearer the real one than the gap without."], "values": {"electron_mass_mₑ": 0.53, "electron_masses_by_direction_mₑ": {"in the ab plane": 0.58, "along c": 0.45}, "electron_density_of_states_mass_mₑ": 0.84, "effective_density_of_conduction_states_at_300_K_per_cm3": 1.9e+19, "conduction_bottom_at": "M", "distance_to_the_next_conduction_band_eV": 0.0, "hole_mass_mₑ": 0.74, "hole_masses_by_direction_mₑ": {"in the ab plane": 2.2, "along c": 0.32}, "hole_density_of_states_mass_mₑ": 1.1, "effective_density_of_valence_states_at_300_K_per_cm3": 2.9e+19, "valence_top_at": "Z", "distance_to_the_next_valence_band_eV": 0.33}, "structure": {"origin_choice": 2, "cell": {"a": 4.002, "c": 8.773}, "sites": [["Ca", "2c", 0.25, 0.25, 0.1382], ["H", "2a", 0.75, 0.25, 0], ["I", "2c", 0.25, 0.25, 0.6826]], "relaxed_in": "r²SCAN+rVV10", "starting_structure": "a measured one from the Crystallography Open Database"}, "ground_state": {"method": "r²SCAN+rVV10", "program": "dft", "energy_above_hull_meV_per_atom": 0, "magnetic_order": "none"}, "notes_on_the_results": {"notes": ["Two bands meet at the conduction bottom.", "The remaining notes are on the crystal's structure and ground state.", "Its volume ends 5% smaller than in the measured structure from which it began. The calculation leaves out thermal and zero-point expansion."]}, "run_times": {"this_property": ["r²SCAN+rVV10 single point with band energies, 3 runs (6 atoms, 64 k-points): from 8 s (bands at 50 k-points) to 12 s (bands at 136 k-points) on 4 vCPUs (AMD EPYC), summing to 30 s.", "r²SCAN+rVV10 single point with band energies, 3 runs (6 atoms, 64 k-points): from 6 s (bands at 190 k-points) to 7 s (bands at 320 k-points) on 16 vCPUs (AMD EPYC), summing to 19 s.", "BoltzTraP2, band interpolation and Boltzmann transport (6 atoms, 5 bands, 510 irreducible k-points): 17 s on 4 vCPUs (AMD EPYC).", "Together these used 8.2 vCPU-minutes."]}}